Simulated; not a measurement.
{"formula": "Pd2CuZn", "space_group": "P4/mmm", "property": "optical response and colour of a metal", "method": {"name": "r²SCAN", "program": "dft", "known_error": "In our tests on 21 metals, its reflectance near 633 nm missed the measured one by 4 percentage points in the median, but by 19 to 28 in copper, TiN and AuAl₂, and in an earlier test by 38 in VN."}, "notes": ["The spectrum is that of independent particles, without local fields or spin–orbit coupling. The free electrons' damping isn't calculated, but taken as 0.1 eV. The transitions between bands are smeared by 0.1 eV, and their lifetimes, which would smooth peaks and dips, are left out.", "A reflectance is a flat surface's at normal incidence, and the colour is that of its mirror reflection in daylight. They and ε are means over polarisations. The film is free-standing and has that mean ε, and the sunlight is AM1.5G. The sphere is far smaller than the wavelength, and a value for a range is a mean over photon energy.", "r²SCAN puts the filled d bands of Cu too high, so any transitions from them begin too low, in a true metal by some tenths of an eV.", "The lowest plasmon is taken as the first energy at which ε₁ rises through zero with an ε₂ under 2, or under 5 if that zero is sharp."], "structure": {"cell": {"a": 4.238, "c": 3.008}, "sites": [["Pd", "2e", 0, 0.5, 0.5], ["Cu", "1a", 0, 0, 0], ["Zn", "1c", 0.5, 0.5, 0]], "relaxed_in": "r²SCAN", "starting_structure": "a calculated one from the Open Quantum Materials Database"}, "values": {"unscreened_plasma_energy_of_free_electrons_eV": 5.34, "least_unscreened_plasma_energy_over_polarisations_eV": 5.25, "polarisation_of_plasmon_and_onset": "none, as they are those of the mean ε", "lowest_plasmon_eV": null, "interband_onset_eV": null, "reflectance_percent": {"450 nm": 53, "550 nm": 59, "633 nm": 63, "650 nm": 63}, "permittivity_at_633_nm": {"ε1": -8.3, "ε2": 18}, "interband_ε2": {"0.5 eV": 32, "0.75 eV": 28, "1 eV": 35, "1.25 eV": 32, "1.5 eV": 28, "2 eV": 17, "3 eV": 10, "5 eV": 5.6}, "plasmonic_quality_−ε1/ε2_at_633_nm": 0.45, "colour_CIELAB": {"L*": 81, "a*": 1, "b*": 5, "C*": 5}, "sunlight_absorbed_by_an_opaque_piece_percent": 37, "daylight_through_a_10_nm_film_percent": 27, "width_of_hyperbolic_range_eV": 0.0, "absorption_of_a_small_sphere_in_water_um2_per_um3": {"400 to 700 nm": 20, "700 to 1350 nm": 4.7}, "mean_interband_ε2_from_800_to_2500_nm": 31}, "ground_state": {"method": "r²SCAN", "program": "dft", "energy_above_hull_meV_per_atom": 9, "magnetic_order": "none"}, "notes_on_the_results": {"notes": ["The free electrons' plasma energy is 5.34 eV (5.3 across c and 5.5 along c). The mean ε₁ first rises through zero at 4.78 eV, but with an ε₂ of 5.1 that is too damped to count as a plasmon. The mean ε has no plasmon up to 24 eV.", "Up to 8 eV, the mean ε₂ of the transitions between bands has a local peak of 35 at 1.0 eV. It is already over 1 at 0.3 eV, the lowest energy that is looked at, so no onset is given.", "At 633 nm, depending on the polarisation, it reflects 62% across c and 65% along c, a contrast of 3 points.", "The absorption of a small sphere of it in water has no strong, clear peak between 0.5 and 5 eV, but rises to 69 μm² per μm³ by 5 eV. The sphere's plasmon needs ε₁ near −3.5 and a small ε₂.", "From 4.58 eV to 5.15 eV, ε₁ is negative for one polarisation and positive for another, and that is the widest of several such stretches. But to count as hyperbolic it has to be larger in size than ε₂ in both, and no such range is 0.05 eV wide. Within that stretch it comes nearest at 4.70 eV, where ε is −1.0 + 5.3i across c and 0.87 + 4.5i along c.", "The remaining notes are on the crystal's structure and ground state.", "The crystal lies 9 meV per atom above another structure of this formula, one from the Materials Project in space group Fm-3m."]}, "run_times": {"this_property": ["r²SCAN single point with independent-particle optics (4 atoms, 1,000 k-points, 63 bands, k·p interpolation between the k-points): 79 s on 4 vCPUs (AMD EPYC)."]}}